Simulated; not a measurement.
{"formula": "HfTi2Ni2", "space_group": "P4/mbm", "property": "electric field gradients and quadrupole couplings", "method": {"name": "r²SCAN", "program": "our DFT code", "known_error": "In our tests on 74 crystals, 83 quadrupole couplings of various elements lay typically 10% from the measured ones, and within 25% four times in five, though small ones can be far off."}, "notes": ["The gradients are for atoms at rest. Vzz is the tensor's principal value of largest size. A coupling is the size of eQVzz/h, for the isotope's tabulated quadrupole moment Q (Stone, IAEA, INDC(NDS)-0833, 2021).", "Spin–orbit coupling is left out, which can move the gradients at and beside Hf. In our tests it moved some heavy elements' by next to nothing, and Bi's in Bi₂Se₃ by over half.", "The gradient at Ni is less sure than the known error says. In our repeats of gradients over 0.3 × 10²¹ V/m² that passed our other checks, our DFT code's and VASP's sizes differed by over a quarter at 17 of 48 sites of Ni and 12 of 44 of Ir, against 4% of all others."], "caution": "Some of these results are doubtful; see the notes after them.", "structure": {"cell": {"a": 7.059, "c": 3.04}, "sites": [["Hf", "2a", 0, 0, 0], ["Ti", "4h", 0.1637, 0.6637, 0.5], ["Ni", "4g", 0.374, 0.874, 0]], "relaxed_in": "r²SCAN", "starting_structure": "a calculated one from the Alexandria database"}, "values": {"sites": {"Hf": {"Vzz_1e21_V_per_m2": 24.6, "asymmetry": 0.0, "isotope": "177Hf", "quadrupole_coupling_size_MHz": 2008, "highest_NQR_line_MHz": 430}, "Ti": {"Vzz_1e21_V_per_m2": -2.06, "asymmetry": 0.73, "Vzz_axis": "along c", "isotope": "49Ti", "quadrupole_coupling_size_MHz": 12.3, "highest_NQR_line_MHz": 2.49}, "Ni": {"Vzz_1e21_V_per_m2": -3.51, "asymmetry": 0.97, "isotope": "61Ni", "quadrupole_coupling_size_MHz": 13.7, "highest_NQR_line_MHz": 7.87}}}, "ground_state": {"method": "r²SCAN", "program": "our DFT code", "energy_above_hull_meV_per_atom": 88, "magnetic_order": "none"}, "notes_on_the_results": {"notes": ["At Hf and Ni, a coarser mesh of k-points may change the gradient by up to a quarter, or by 0.04 × 10²¹ V/m² where it is small.", "Where the asymmetry is near 1, Vzz's sign and axis say little."]}, "run_times": {"this_property": ["Our DFT code, r²SCAN single point with electric field gradients (10 atoms, 2,592 k-points): 30 s on 16 vCPUs (Intel Xeon).", "Our DFT code, r²SCAN single point with electric field gradients (10 atoms, 1,274 k-points): 50 s on 4 vCPUs (Intel Xeon).", "Together these used 11 vCPU-minutes."]}}